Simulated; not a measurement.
{"material": "Pd(001) on Si₂N₂O(010) (sinoite structure)", "family": "metal films on covalent crystals", "design": {"metal": "Pd(001)", "substrate": "Si2N2O(010)"}, "interface": "Pd(001) on Si₂N₂O(010) (sinoite structure)", "metal_structure": "fcc", "model": "A clean film on a clean face, at 0 K. It is strained to a common cell with at least six of its atoms to a layer, and never to a smaller one or a multiple of that, even where the two lattices match, so it usually meets the face at many different sites. The work of adhesion is the work to part them, or twice the metal's surface energy if that is less. The contact angle follows from it by the Young–Dupré equation.", "method": "r²SCAN+rVV10 with PAW at 450 eV, in the DFT code. The learned potential PET-MAD searched for the face's reconstruction and the film's placing, and DFT relaxed the lowest that it found, with the ceramic's lower half held and the film's outer layers rigid. There is no dipole correction. Each material's crystal and surface energy, and an insulator's band edges, were calculated once beforehand, and aren't among this design's timed runs.", "check_against_measurements": {"summary": "This method failed its check. The work of adhesion was compared with published wetting, mostly read at second hand. Nearly all is of liquid drops, whose works were divided by 0.78, the median ratio of the liquids' measured tensions to the calculated surface energies. On 27 pairs, changes were 0.65 J/m² off, where 0.45 was allowed and predicting none gives 0.61, and the values were 0.7 J/m² too high on average, perhaps because the measured faces were oxidised. Changes of metal on one crystal were 0.44 off, against 0.70, and changes of crystal 0.92, against 0.36. The angle was not scored, and the height and the barrier are unchecked. Only six of the listed crystals were compared, and no film of Sb, Bi or a compound.", "properties": {}}, "work_of_adhesion_J_per_m2": 2.16, "work_to_part_J_per_m2": 2.16, "work_to_part_before_sides_relax_J_per_m2": 3.5, "work_to_part_by_PET_MAD_J_per_m2": 1.69, "given_back_as_sides_relax_J_per_m2": {"film": 0.12, "ceramic": 1.23}, "contact_angle_degrees": 88, "metal_surface_energy_J_per_m2": 2.1, "ceramic_surface_energy_mean_of_both_faces_J_per_m2": 2.42, "first_layer_above_highest_ceramic_atom_angstrom": 1.6, "first_layer_to_nearest_ceramic_atom": {"Pd–N": {"least_angstrom": 2.05, "mean_angstrom": 2.52, "film_atoms": 17, "film_atoms_near_the_least": 10, "near_means_within_angstrom": 0.35}, "Pd–Si": {"least_angstrom": 2.26, "mean_angstrom": 2.71, "film_atoms": 17, "film_atoms_near_the_least": 9, "near_means_within_angstrom": 0.35}, "Pd–O": {"least_angstrom": 2.78, "mean_angstrom": 3.21, "film_atoms": 17, "film_atoms_near_the_least": 7, "near_means_within_angstrom": 0.35}}, "in_the_top_angstrom_of_a_cell_of_the_bare_face": "2 N, 2 O and 2 Si", "area_angstrom2": 128.9, "film_principal_strains": [0.0362, -0.0339], "angle_as_laid_between_film_shortest_in_plane_bond_and_face_shortest_repeat_degrees": 22.1, "k_mesh": [3, 2, 1], "electron_barrier_with_HSE06_edges_eV": 4.49, "ceramic_HSE06_gap_on_its_mesh_eV": 6.68, "barrier_range_over_the_middle_atoms_eV": 0.28, "barrier_definition": "The bulk's HSE06 conduction edge, lined up on the electrostatic potential at the slab's middle atoms, less the slab's r²SCAN+rVV10 Fermi level. The range is the span of those atoms' line-ups. That span is between single sites of a thin, relaxed slab, and isn't the mean's error. In 173 test designs the innermost atoms alone moved the mean by at most about 0.25 eV.", "bulk_HSE06_and_r2SCAN_edges_seconds_on_16_CPUs": 11, "crystals": ["Si₂N₂O is indexed in Cmc21, with a = 8.867 Å, b = 5.481 Å, c = 4.845 Å, as DFT relaxed it. It started from the Crystallography Open Database's entry 2000185, which PET-MAD relaxed first."], "structure_relaxed_by_PET_MAD": {"cell_angstrom": [[-8.867, 0.0, 0.0], [0.0, -14.535, 0.0], [0.0, 0.0, 25.563]], "elements": ["N", "N", "N", "N", "N", "N", "Si", "Si", "Si", "Si", "Si", "Si", "O", "O", "O", "O", "O", "O", "Si", "Si", "Si", "Si", "Si", "Si", "N", "N", "N", "N", "N", "N", "N", "N", "N", "N", "N", "N", "Si", "Si", "Si", "Si", "Si", "Si", "O", "O", "O", "O", "O", "O", "Si", "Si", "Si", "Si", "Si", "Si", "N", "N", "N", "N", "N", "N", "N", "N", "N", "N", "N", "N", "Si", "Si", "Si", "Si", "Si", "Si", "O", "O", "O", "O", "O", "O", "Si", "Si", "Si", "Si", "Si", "Si", "N", "N", "N", "N", "N", "N", "Pd", "Pd", "Pd", "Pd", "Pd", "Pd", "Pd", "Pd", "Pd", "Pd", "Pd", "Pd", "Pd", "Pd", "Pd", "Pd", "Pd", "Pd", "Pd", "Pd", "Pd", "Pd", "Pd", "Pd", "Pd", "Pd", "Pd", "Pd", "Pd", "Pd", "Pd", "Pd", "Pd", "Pd", "Pd", "Pd", "Pd", "Pd", "Pd", "Pd", "Pd", "Pd", "Pd", "Pd", "Pd", "Pd", "Pd", "Pd", "Pd", "Pd", "Pd", "Pd", "Pd", "Pd", "Pd", "Pd", "Pd", "Pd", "Pd", "Pd", "Pd", "Pd", "Pd", "Pd", "Pd", "Pd", "Pd", "Pd"], "positions_angstrom": [[-6.323, -5.568, 5.5], [-6.323, -0.723, 5.5], [-6.323, -10.413, 5.5], [-2.544, -5.568, 5.5], [-2.544, -0.723, 5.5], [-2.544, -10.413, 5.5], [-5.902, -7.06, 5.893], [-5.902, -2.215, 5.893], [-5.902, -11.905, 5.893], [-2.966, -7.06, 5.892], [-2.966, -2.215, 5.892], [-2.966, -11.905, 5.892], [-4.434, -7.669, 5.568], [-4.434, -2.824, 5.568], [-4.434, -12.514, 5.568], [-0.0, -4.967, 6.425], [-0.0, -0.122, 6.425], [-0.0, -9.812, 6.425], [-7.265, -9.708, 6.689], [-7.265, -4.863, 6.689], [-7.265, -0.018, 6.689], [-1.602, -9.708, 6.689], [-1.602, -4.863, 6.689], [-1.602, -0.018, 6.689], [-6.849, -8.028, 6.904], [-6.849, -3.183, 6.904], [-6.849, -12.873, 6.904], [-2.018, -8.028, 6.904], [-2.018, -3.183, 6.904], [-2.018, -12.872, 6.904], [-1.917, -5.59, 8.267], [-1.917, -0.745, 8.267], [-1.917, -10.435, 8.267], [-6.95, -5.59, 8.267], [-6.95, -0.745, 8.267], [-6.95, -10.435, 8.267], [-1.562, -7.266, 8.415], [-1.562, -2.42, 8.415], [-1.562, -12.11, 8.415], [-7.304, -7.265, 8.415], [-7.304, -2.42, 8.415], [-7.304, -12.11, 8.415], [0.0, -7.532, 8.77], [0.0, -2.687, 8.77], [0.0, -12.377, 8.77], [-4.442, -5.087, 9.165], [-4.429, -0.252, 9.165], [-4.432, -9.933, 9.102], [-2.869, -9.676, 9.473], [-2.859, -4.847, 9.515], [-2.854, -14.543, 9.516], [-5.996, -9.695, 9.499], [-6.019, -4.856, 9.509], [-6.01, -14.547, 9.505], [-2.516, -8.01, 9.625], [-2.474, -3.167, 9.678], [-2.474, -12.872, 9.648], [-6.389, -8.024, 9.664], [-6.376, -3.185, 9.64], [-6.376, -12.873, 9.644], [-6.431, -5.596, 11.03], [-6.369, -0.792, 11.005], [-6.26, -10.464, 11.028], [-2.567, -5.614, 11.028], [-2.516, -0.734, 11.068], [-2.49, -10.422, 10.987], [-6.029, -7.254, 11.184], [-6.003, -2.449, 11.158], [-5.977, -12.152, 11.17], [-2.877, -7.287, 11.166], [-2.859, -2.415, 11.201], [-2.84, -12.08, 11.141], [-4.452, -7.54, 11.445], [-4.435, -2.685, 11.446], [-4.396, -12.404, 11.418], [-0.121, -4.843, 11.423], [-0.024, -0.101, 11.605], [0.126, -9.807, 11.522], [-7.248, -9.668, 12.198], [-7.515, -4.778, 12.127], [-7.362, -14.58, 12.215], [-1.394, -9.644, 12.065], [-1.566, -4.896, 12.252], [-1.517, -14.406, 12.217], [-6.803, -8.03, 12.49], [-6.896, -3.199, 12.414], [-6.831, -12.96, 12.403], [-1.863, -8.018, 12.302], [-2.138, -3.277, 12.524], [-1.925, -12.733, 12.429], [-12.469, -3.71, 14.084], [-9.836, -2.757, 14.141], [-7.331, -1.797, 13.892], [-13.613, -1.168, 14.21], [-11.438, -6.222, 14.018], [-8.836, -5.408, 14.128], [-15.07, -4.574, 14.099], [-13.25, -9.821, 14.216], [-10.73, -8.869, 14.224], [-8.081, -7.989, 14.18], [-14.237, -7.251, 14.104], [-12.133, -12.427, 14.124], [-9.661, -11.38, 13.873], [-7.002, -10.654, 14.214], [-11.041, -0.394, 14.314], [-8.496, -13.935, 14.362], [-14.722, -13.153, 14.195], [-14.406, -2.913, 16.127], [-11.834, -2.09, 16.2], [-9.213, -1.208, 16.197], [-6.631, -0.388, 16.153], [-13.364, -5.456, 16.042], [-10.741, -4.622, 16.119], [-8.127, -3.693, 16.105], [-15.034, -8.901, 16.152], [-12.422, -7.983, 16.137], [-9.732, -7.175, 16.148], [-7.103, -6.266, 16.128], [-13.92, -11.482, 16.16], [-11.367, -10.58, 16.132], [-8.81, -9.789, 16.102], [-12.924, -14.023, 16.177], [-10.311, -13.094, 16.179], [-7.684, -12.287, 16.233], [-12.631, -3.759, 18.117], [-10.024, -2.904, 18.117], [-7.416, -2.049, 18.117], [-13.674, -1.194, 18.117], [-11.588, -6.324, 18.117], [-8.98, -5.469, 18.117], [-15.239, -4.614, 18.117], [-13.153, -9.744, 18.117], [-10.545, -8.889, 18.117], [-7.937, -8.034, 18.117], [-14.196, -7.179, 18.117], [-12.11, -12.309, 18.117], [-9.502, -11.454, 18.117], [-6.894, -10.599, 18.117], [-11.067, -0.339, 18.117], [-8.459, -14.019, 18.117], [-14.718, -13.164, 18.117], [-14.457, -2.904, 20.063], [-11.849, -2.049, 20.063], [-9.241, -1.194, 20.063], [-6.633, -0.339, 20.063], [-13.414, -5.469, 20.063], [-10.806, -4.614, 20.063], [-8.198, -3.759, 20.063], [-14.978, -8.889, 20.063], [-12.371, -8.034, 20.063], [-9.763, -7.179, 20.063], [-7.155, -6.324, 20.063], [-13.935, -11.454, 20.063], [-11.327, -10.599, 20.063], [-8.72, -9.744, 20.063], [-12.892, -14.019, 20.063], [-10.284, -13.164, 20.063], [-7.676, -12.309, 20.063]]}, "structure_relaxed_by_DFT": {"cell_angstrom": [[-8.867, 0.0, 0.0], [0.0, -14.535, 0.0], [0.0, 0.0, 25.563]], "elements": ["N", "N", "N", "N", "N", "N", "Si", "Si", "Si", "Si", "Si", "Si", "O", "O", "O", "O", "O", "O", "Si", "Si", "Si", "Si", "Si", "Si", "N", "N", "N", "N", "N", "N", "N", "N", "N", "N", "N", "N", "Si", "Si", "Si", "Si", "Si", "Si", "O", "O", "O", "O", "O", "O", "Si", "Si", "Si", "Si", "Si", "Si", "N", "N", "N", "N", "N", "N", "N", "N", "N", "N", "N", "N", "Si", "Si", "Si", "Si", "Si", "Si", "O", "O", "O", "O", "O", "O", "Si", "Si", "Si", "Si", "Si", "Si", "N", "N", "N", "N", "N", "N", "Pd", "Pd", "Pd", "Pd", "Pd", "Pd", "Pd", "Pd", "Pd", "Pd", "Pd", "Pd", "Pd", "Pd", "Pd", "Pd", "Pd", "Pd", "Pd", "Pd", "Pd", "Pd", "Pd", "Pd", "Pd", "Pd", "Pd", "Pd", "Pd", "Pd", "Pd", "Pd", "Pd", "Pd", "Pd", "Pd", "Pd", "Pd", "Pd", "Pd", "Pd", "Pd", "Pd", "Pd", "Pd", "Pd", "Pd", "Pd", "Pd", "Pd", "Pd", "Pd", "Pd", "Pd", "Pd", "Pd", "Pd", "Pd", "Pd", "Pd", "Pd", "Pd", "Pd", "Pd", "Pd", "Pd", "Pd", "Pd"], "positions_angstrom": [[-6.323, -5.568, 5.5], [-6.323, -0.723, 5.5], [-6.323, -10.413, 5.5], [-2.544, -5.568, 5.5], [-2.544, -0.723, 5.5], [-2.544, -10.413, 5.5], [-5.902, -7.06, 5.893], [-5.902, -2.215, 5.893], [-5.902, -11.905, 5.893], [-2.966, -7.06, 5.892], [-2.966, -2.215, 5.892], [-2.966, -11.905, 5.892], [-4.434, -7.669, 5.568], [-4.434, -2.824, 5.568], [-4.434, -12.514, 5.568], [-0.0, -4.967, 6.425], [-0.0, -0.122, 6.425], [-0.0, -9.812, 6.425], [-7.265, -9.708, 6.689], [-7.265, -4.863, 6.689], [-7.265, -0.018, 6.689], [-1.602, -9.708, 6.689], [-1.602, -4.863, 6.689], [-1.602, -0.018, 6.689], [-6.849, -8.028, 6.904], [-6.849, -3.183, 6.904], [-6.849, -12.873, 6.904], [-2.018, -8.028, 6.904], [-2.018, -3.183, 6.904], [-2.018, -12.872, 6.904], [-1.917, -5.59, 8.267], [-1.917, -0.745, 8.267], [-1.917, -10.435, 8.267], [-6.95, -5.59, 8.267], [-6.95, -0.745, 8.267], [-6.95, -10.435, 8.267], [-1.562, -7.266, 8.415], [-1.562, -2.42, 8.415], [-1.562, -12.11, 8.415], [-7.304, -7.265, 8.415], [-7.304, -2.42, 8.415], [-7.304, -12.11, 8.415], [0.0, -7.532, 8.77], [0.0, -2.687, 8.77], [0.0, -12.377, 8.77], [-4.443, -5.092, 9.154], [-4.427, -0.262, 9.159], [-4.432, -9.94, 9.086], [-2.874, -9.678, 9.461], [-2.865, -4.847, 9.504], [-2.855, -14.546, 9.511], [-5.992, -9.696, 9.489], [-6.017, -4.851, 9.496], [-6.005, -14.546, 9.497], [-2.525, -8.011, 9.616], [-2.485, -3.165, 9.675], [-2.48, -12.872, 9.646], [-6.378, -8.022, 9.658], [-6.371, -3.18, 9.64], [-6.365, -12.869, 9.642], [-6.429, -5.59, 11.018], [-6.365, -0.786, 11.004], [-6.252, -10.458, 11.023], [-2.565, -5.621, 11.014], [-2.512, -0.732, 11.066], [-2.498, -10.42, 10.978], [-6.021, -7.244, 11.168], [-6.004, -2.442, 11.156], [-5.971, -12.143, 11.165], [-2.874, -7.29, 11.152], [-2.866, -2.41, 11.195], [-2.845, -12.076, 11.132], [-4.447, -7.532, 11.457], [-4.439, -2.676, 11.463], [-4.394, -12.408, 11.437], [-0.125, -4.793, 11.356], [-0.018, -0.069, 11.55], [0.13, -9.782, 11.467], [-7.255, -9.656, 12.177], [-7.535, -4.777, 12.099], [-7.367, -14.57, 12.2], [-1.386, -9.652, 12.051], [-1.552, -4.897, 12.218], [-1.502, -14.4, 12.206], [-6.801, -8.021, 12.464], [-6.9, -3.203, 12.412], [-6.835, -12.949, 12.394], [-1.872, -8.029, 12.296], [-2.156, -3.295, 12.51], [-1.924, -12.725, 12.428], [-12.488, -3.726, 14.05], [-9.854, -2.746, 14.099], [-7.338, -1.815, 13.888], [-13.615, -1.182, 14.169], [-11.45, -6.234, 14.017], [-8.856, -5.414, 14.092], [-15.086, -4.589, 14.071], [-13.235, -9.804, 14.162], [-10.686, -8.869, 14.22], [-8.06, -7.993, 14.14], [-14.215, -7.246, 14.066], [-12.14, -12.404, 14.1], [-9.648, -11.392, 13.81], [-6.984, -10.67, 14.185], [-11.059, -0.386, 14.297], [-8.513, -13.957, 14.309], [-14.712, -13.181, 14.172], [-14.412, -2.913, 16.081], [-11.833, -2.094, 16.152], [-9.213, -1.226, 16.155], [-6.633, -0.395, 16.112], [-13.366, -5.462, 16.017], [-10.744, -4.613, 16.073], [-8.128, -3.71, 16.063], [-15.026, -8.894, 16.099], [-12.417, -7.993, 16.098], [-9.729, -7.173, 16.107], [-7.101, -6.286, 16.076], [-13.927, -11.475, 16.11], [-11.361, -10.594, 16.089], [-8.79, -9.786, 16.058], [-12.93, -14.017, 16.135], [-10.309, -13.099, 16.132], [-7.689, -12.298, 16.179], [-12.632, -3.762, 18.05], [-10.024, -2.907, 18.05], [-7.416, -2.052, 18.05], [-13.675, -1.197, 18.05], [-11.588, -6.327, 18.05], [-8.98, -5.472, 18.05], [-15.239, -4.617, 18.05], [-13.153, -9.747, 18.05], [-10.545, -8.892, 18.05], [-7.937, -8.037, 18.05], [-14.196, -7.182, 18.05], [-12.11, -12.312, 18.05], [-9.502, -11.457, 18.05], [-6.894, -10.602, 18.05], [-11.067, -0.342, 18.05], [-8.459, -14.022, 18.05], [-14.718, -13.166, 18.05], [-14.457, -2.907, 19.996], [-11.849, -2.052, 19.996], [-9.241, -1.197, 19.996], [-6.633, -0.342, 19.996], [-13.414, -5.472, 19.996], [-10.806, -4.617, 19.996], [-8.198, -3.762, 19.996], [-14.979, -8.892, 19.996], [-12.371, -8.037, 19.996], [-9.763, -7.182, 19.996], [-7.155, -6.327, 19.996], [-13.936, -11.457, 19.996], [-11.328, -10.602, 19.996], [-8.72, -9.747, 19.996], [-12.892, -14.022, 19.996], [-10.284, -13.166, 19.996], [-7.677, -12.312, 19.996]]}, "run_times": ["search of a film's placings with PET-MAD (158 atoms): 219 s on 16 vCPUs (AMD EPYC).", "r²SCAN+rVV10 relaxation of a slab, 5 runs (68 to 158 atoms): 68 to 923 s each on 16 vCPUs (Intel Xeon).", "r²SCAN+rVV10 levels of a slab (158 atoms): 145 s on 16 vCPUs (Intel Xeon)."]}